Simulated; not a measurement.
{"film": "amorphous In–Ga–Zn oxide (In:Ga:Zn = 1:3:6)", "defect": "one added H", "method": "Plane-wave PAW DFT in VASP 6.6.1, with the potentials In_d, Ga_d_GW, Zn, O and H, at 450 eV, in a periodic amorphous cell of about 72 metal atoms, made self-consistent at the one k-point (¼, ¼, ¼). Each run begins with a rough one in PBEsol, which in a charged cell gives a BRMIX warning, as it starts from neutral atoms. Every run is a single point at a structure that r²SCAN relaxed in our DFT code, in a cell that a learned potential had quenched. A defect's structure is a minimum from a search about one site. It needn't be the lowest there, nor its charge the stable one. The cell has one defect for about 100 O, and a uniform background cancels any charge. Its O are matched to the perfect film's by the least movement, which also names any vacant site, and a distance from the defect is from the nearest of that site and its H. r²SCAN and LAK are meta-GGAs, and HSE06 is a screened hybrid. A shift is a core electron's binding energy, as XPS sees it, less its element's mean in the perfect cell. An initial-state shift has no hole, and is that of the depth of r²SCAN's 1s level, for the metals too. A shift with the hole comes from the cost in total energy of taking an electron from one atom's O 1s, In 3d, Ga 2p or Zn 2p shell and out of the cell, while the valence electrons relax, without spin, and the atoms and the other core electrons are held. That cost less the 1s level's depth is set against its mean over eight O, or two atoms of that metal, drawn at random from the perfect cell, and the difference is added to the initial-state shift. A defect's cell is aligned with the perfect one on the levels of the half of the atoms that lie furthest from the defect. The atoms described are any hydroxyl's O, the nearest metal to any H on metal and, where electrons are trapped, the nearby metal or pair of metals whose spheres gain most s electrons in r²SCAN. Beside an H, those must also match the metals that hold the electrons in our DFT code. If that leaves no O or no metal, the most changed one is added, which is that within 4 Å whose 1s level the defect moves most, up or down. In, Ga and Zn count as bonded to O within 2.65, 2.35 and 2.5 Å, and to H within 2.45, 2.2 and 2.25, and H to O within 1.3.", "film's_making": "The film is modelled by 8 cubic, periodic and stoichiometric cells of 154 atoms, with no surface and no hydrogen of their own. A learned potential cooled each from a melt, at 10 K/ps from 1,900 to 700 K, at no pressure. r²SCAN relaxed the cells to zero pressure, though a cube keeps a shear stress of about 1 GPa, and aged them: it put a vacancy (neutral, and +2) or a proton at each O, or a hydride beside each metal atom, relaxed, undid that and relaxed again, and kept any form that was over 0.04 eV lower with no O–O or metal–metal bond. A wider search can still find lower ones. A sputtered or ALD film isn't made so, and its structure may differ.", "known_errors": "An initial-state shift can have the wrong sign beside a defect: in our first 450 or so defects, r²SCAN's hole added 0.4 to 1.0 eV at a hydroxyl, and took 0.3 to 1.0 eV from a metal with trapped electrons, 0.2 ± 0.1 from a hydride's metal and 0.1 ± 0.2 from an O beside a vacancy. Beside a charged defect that was alone, with no free carriers, the shifts would be roughly 0.2 eV higher for each positive charge and lower for each negative one, which can be 100% of them, and that isn't added. The few drawn atoms leave the zero of the shifts with a hole unsure by about 0.04 eV, or 8% of a shift of 0.5 eV. In five defects' cells, a cutoff of 600 eV or four k-points moved r²SCAN's shifts by at most 0.01 eV, or 2% of their mean size. Between gases, such shifts were within about 5% of those of PySCF with all electrons, though each metal had only two or three gases. No larger cell was tried, and no second code has repeated a film.", "lab_check": "Against hydroxyls' measured O 1s shifts in eight crystalline hydroxides and oxyhydroxides, r²SCAN's were 14% (0.16 eV) off on average, mostly too small, which passes our bar of 25%. LAK's and HSE06's were 12% off. In amorphous InGaZnO₄, ZnGa₂O₄ and ZnAl₂O₄, seven separations of O 1s from a metal's line, less the same in that metal's own oxide, were 92% (0.23 eV) off in r²SCAN, which misses that bar, though the sources themselves scatter by 0.1 to 0.3 eV. The shifts of metal–metal bonds in GaSe and InSe had the right sign and were 33% too small, but are too few for a test. No shift at a vacancy or a hydride was checked.", "series": "XPS shifts: added H atoms in amorphous In–Ga–Zn oxide (In:Ga:Zn = 1:3:6)", "cell": {"name": "cell 3, site 127", "atoms_with_no_defect": "In7 Ga21 Zn42 O84", "side_Å": 12.53, "film's_density_g/cm³": 5.44}, "charge": "−1", "hydrogen_is": "H on metal", "atoms_within_4_Å_of_the_defect_or_described_below,_by_their_numbers_in_this_cell,_xyz_in_Å": "H 154: 0.00 0.00 0.00; Zn 28: -0.79 -0.16 1.39; Zn 43: 0.98 -1.16 -0.64; O 127: 0.52 2.39 -0.72; O 137: 2.26 0.13 -1.39; O 129: -2.28 -0.41 -1.34; In 2: 2.15 1.65 0.28; O 82: -1.39 1.74 1.74; O 151: 0.40 -0.69 2.80; O 141: 0.07 -2.21 -1.95; O 111: 2.21 -1.95 0.67; O 73: -2.30 -1.48 1.36; Zn 53: -1.15 2.88 0.16; Zn 48: -1.86 1.21 -2.25; Ga 21: 1.05 -2.31 2.16; Ga 9: -1.75 -1.94 -2.16; O 147: -0.38 0.56 -3.34; Zn 61: 1.42 1.03 -3.02; Zn 45: -3.54 -0.65 0.01; O 81: 3.05 0.82 1.90; O 89: -0.18 -3.47 1.56; Zn 37: -1.87 -3.35 0.59", "about_this_form": ["This form came from a search for H on metal, which usually isn't the lowest at this charge: in r²SCAN a hydroxyl beside a metal–metal bond is often lower.", "The film doesn't go back once this defect is undone, so its changes include a lasting rearrangement."], "atoms": [{"line": "O 1s of atom 129", "is": "the most changed O within 4 Å", "neighbours_(and_how_many_O_each_metal_has)": "Ga at 1.82 Å (4 O), Zn at 1.87 Å (4 O), Zn at 1.90 Å (4 O)", "from_the_defect_Å": 2.68, "in_the_perfect_film": "Ga at 1.90 Å (4 O), Zn at 1.94 Å (4 O), Zn at 1.99 Å (4 O), Zn at 2.04 Å (4 O)", "moved_from_there_Å": 0.42, "initial-state_shift_in_r²SCAN_eV": -0.74, "of_which_the_change_from_the_perfect_film_eV": -1.12, "shift_with_the_hole_eV": {"r²SCAN": -0.58, "LAK": -0.6, "HSE06": -0.63}}, {"line": "Zn 2p of atom 28", "is": "the nearest metal to an H on metal", "neighbours": "O at 1.92, 2.00 and 2.02 Å; H at 1.61 Å; nearest metal Zn at 2.88 Å", "from_the_defect_Å": 1.61, "in_the_perfect_film": "O at 1.86, 1.99, 2.00 and 2.04 Å; nearest metal Zn at 2.66 Å", "moved_from_there_Å": 0.72, "initial-state_shift_in_r²SCAN_eV": 0.49, "of_which_the_change_from_the_perfect_film_eV": 0.31, "shift_with_the_hole_eV": {"r²SCAN": 0.13, "LAK": 0.1, "HSE06": 0.12}}], "other_atoms_within_4_Å": {"columns": "the atom (and its neighbours), its distance from the defect in Å, its initial-state shift in r²SCAN, and the change in that from the perfect film, in eV", "rows": ["Zn 43 (3 O and 1 H, was 4 O) 1.65 0.27 0.14", "O 127 (InZn2) 2.55 -0.33 -0.06", "O 137 (In2Zn2) 2.65 -0.18 -0.06", "In 2 (5 O) 2.72 0.23 0.11", "O 82 (GaZn3) 2.83 0.60 0.10", "O 151 (GaZn2, was InGaZn2) 2.91 -0.57 -0.55", "O 141 (GaZn2) 2.95 -0.16 -0.21", "O 111 (GaZn3) 3.02 -0.19 -0.03", "O 73 (GaZn3) 3.06 0.21 0.12", "Zn 53 (4 O) 3.11 -0.02 0.05", "Zn 48 (4 O) 3.17 -0.24 -0.23", "Ga 21 (4 O) 3.33 -0.54 -0.28", "Ga 9 (4 O) 3.39 -0.56 -0.42", "O 147 (GaZn2) 3.41 -0.32 -0.07", "Zn 61 (4 O) 3.49 -0.14 -0.01", "Zn 45 (4 O) 3.60 -0.43 -0.57", "O 81 (In2Zn2) 3.69 -0.02 0.06", "O 89 (GaZn2) 3.81 -0.52 -0.08", "Zn 37 (4 O) 3.88 -0.09 0.08"]}, "initial-state_shifts_in_r²SCAN_of_the_cell's_84_O": {"mean_change_from_the_perfect_film_of_the_11_within_4_Å_eV": -0.17, "greatest_eV": {"here": 1.07, "at_the_same_sites_in_the_perfect_film": 1.12}, "number_over_+0.8_eV": {"here": 1, "at_the_same_sites_in_the_perfect_film": 1}}, "rough_addition_to_the_shifts_beside_the_defect_if_it_were_alone,_with_no_background_or_free_carriers,_as_a_point_charge_in_the_film's_calculated_static_permittivity_eV": -0.23, "mean_seconds_for_one_hole_on_16_vCPUs,_with_the_last_two_starting_from_r²SCAN's_orbitals": {"the start in PBEsol": 205, "r²SCAN": 262, "LAK": 360, "HSE06": 2312}, "run_times": ["r²SCAN ground state, with core levels and field gradients, in VASP, 2 runs (154 to 155 atoms): 355 to 531 s each on 16 vCPUs (AMD EPYC).", "single points with a core hole in r²SCAN, then LAK, then HSE06, in VASP, 2 runs (155 atoms): 2,980 to 3,300 s each on 16 vCPUs (AMD EPYC).", "LAK ground state, with core levels and field gradients, in VASP (155 atoms): 855 s on 16 vCPUs (AMD EPYC).", "HSE06 ground state, with core levels and field gradients, in VASP (155 atoms): 2,549 s on 16 vCPUs (AMD EPYC)."]}